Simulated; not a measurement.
{"formula": "LiNiN", "space_group": "Pmc2_1", "property": "Bader charges", "method": {"name": "r²SCAN, with Bader's analysis of the density", "program": "our DFT code", "known_error": "In our tests on over 100 crystals, our DFT code's and VASP's mean charges of an element differed by 0.01 e in the median, and by about 0.3 e at most, in perchlorates, where our DFT code's match a calculation with all the electrons."}, "notes": ["A Bader charge is not an oxidation state: in a salt it's usually smaller, and in an alloy it also counts how the atoms share the space.", "Our own script averages the atoms' charges, and gives any maximum of the density on a bond between two like atoms of a non-metal or metalloid to those atoms.", "The remaining notes are on the crystal's structure and ground state.", "r²SCAN can choose the wrong magnetic order, or give one to a crystal that really has none."], "caution": "The crystal's structure or ground state is in some doubt; see the notes after the results.", "structure": {"cell": {"a": 3.413, "b": 3.547, "c": 6.317}, "sites": [["Li", "2a", 0, 0.2125, 0], ["Ni", "2b", 0.5, 0.2893, 0.3268], ["N", "2a", 0, 0.2855, 0.327]], "relaxed_in": "r²SCAN", "starting_structure": "a calculated one from the Materials Project"}, "values": {"mean_charges_e": {"Li": 0.88, "Ni": 0.5, "N": -1.38}, "mean_basin_volumes_Å3": {"Li": 3.3, "Ni": 18.3, "N": 16.7}}, "ground_state": {"method": "r²SCAN", "program": "our DFT code", "energy_above_hull_meV_per_atom": 188, "magnetic_order": "antiferromagnetic"}, "notes_on_the_results": {"notes": ["The remaining notes are on the crystal's structure and ground state.", "The crystal's relaxation began in space group P-6m2 with 3 atoms in the primitive cell, and didn't keep that symmetry.", "Another structure of this formula, one built by analogy with a form of LiCoN, in space group Pnma, lies 96 meV per atom below the crystal.", "Without a U, the gap in r²SCAN of a compound with moments on an open d shell can be several times too narrow."]}, "run_times": {"this_property": ["Our DFT code, r²SCAN single point with Bader charges (12 atoms, 432 k-points, spin-polarised): 33 s on 16 vCPUs (AMD EPYC)."]}}